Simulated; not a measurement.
{"formula": "HoAl3(BO3)4", "space_group": "R32", "property": "Seebeck coefficient against doping and temperature", "of": {"carriers": "electrons"}, "method": {"name": "Boltzmann equation at a constant relaxation time, on r²SCAN's bands with spin–orbit coupling", "program": "VASP 6.6.1 and BoltzTraP2 26.3.1", "known_error": "In our only tests with gaps over 1 eV in r²SCAN, on three oxides and TiCoSb, whose gaps reach 2.2 eV, it fell short of all 14 measured coefficients, typically by a third."}, "notes": ["The bands are VASP's, with its own PAW files, since our DFT code can't give spin–orbit coupling with the PAW files that we made to hold 4f in the core. So their gap without the coupling can differ from the ground state's.", "BoltzTraP2 interpolated the bands from 85 k-points that symmetry leaves distinct, and misses further points near the edges by about 1 meV.", "Each mass is that of one parabolic band with as many electrons and the same conductivity or Seebeck coefficient.", "The values without an axis are for grains of all orientations side by side.", "While one sign of carrier conducts, the coefficient depends on how the relaxation time changes with energy, and not on its length. The second set of values has scattering in proportion to the density of states, which in doped crystals missed measurements by more, nearly always falling short, and sometimes had the wrong sign.", "The highest power factor is sought among the dopings of 10¹⁷ to 10²¹ per cm³ that give the coefficient the carriers' own sign, and leave the Fermi level within 0.5 eV of the gap.", "Doping only moves the Fermi level in the static crystal's bands, which is crude at 10²¹ per cm³. Phonon drag and polarons are left out, and whether the crystal can be so doped or so heated isn't calculated.", "The remaining notes are on the crystal's structure and ground state.", "Ho is calculated as trivalent, with its 4f electrons held in the core, so their moment and levels are left out. Its PAW file is pslibrary's, regenerated with an added f projector that was set by agreement with VASP.", "The gap in r²SCAN is usually too narrow, but the 4f levels that are left out, above all Pr's and Tb's, can really lie inside a wide gap, and make the real one narrower still."], "structure": {"cell": {"a": 9.276, "c": 7.208}, "sites": [["Ho", "3a", 0, 0, 0], ["Al", "9d", 0.5556, 0, 0], ["B", "3b", 0, 0, 0.5], ["B", "9e", 0.4433, 0, 0.5], ["O", "9e", 0.5916, 0, 0.5], ["O", "9e", 0.8512, 0, 0.5], ["O", "18f", 0.033, 0.2164, 0.1872]], "relaxed_in": "r²SCAN", "starting_structure": "a measured one from the Crystallography Open Database"}, "values": {"net_doping_per_cm3": [1e+18, 1e+19, 1e+20, 1e+21], "seebeck_coefficient_microvolt_per_K": {"300 K": [-702, -504, -307, -123], "600 K": [-761, -562, -364, -165], "900 K": [-782, -583, -384, -182]}, "seebeck_coefficient_with_scattering_by_density_of_states_microvolt_per_K": {"300 K": [-646, -448, -256, -97], "600 K": [-732, -534, -336, -145], "900 K": [-766, -568, -370, -172]}, "seebeck_coefficient_by_axis_microvolt_per_K": {"a": {"300 K": [-695, -497, -300, -118], "600 K": [-762, -564, -366, -170], "900 K": [-789, -591, -392, -192]}, "c": {"300 K": [-705, -507, -310, -125], "600 K": [-760, -562, -364, -164], "900 K": [-779, -580, -381, -178]}}, "conductivity_over_relaxation_time_1e18_per_ohm_m_s": {"300 K": [0.0091, 0.091, 0.9, 7.9], "600 K": [0.0068, 0.068, 0.68, 6.1], "900 K": [0.0053, 0.052, 0.52, 4.7]}, "conductivity_over_relaxation_time_by_axis_1e18_per_ohm_m_s": {"a": {"300 K": [0.004, 0.04, 0.39, 3.3], "600 K": [0.0029, 0.029, 0.29, 2.6], "900 K": [0.0023, 0.023, 0.23, 2.1]}, "c": {"300 K": [0.019, 0.19, 1.9, 17], "600 K": [0.015, 0.15, 1.5, 13], "900 K": [0.011, 0.11, 1.1, 10]}}, "fermi_level_above_the_conduction_band_bottom_eV": {"300 K": [-0.15, -0.09, -0.03, 0.05], "600 K": [-0.36, -0.24, -0.12, 0.02], "900 K": [-0.58, -0.4, -0.22, -0.03]}, "conductivity_mass_in_electron_masses": {"300 K": [3.1, 3.1, 3.1, 3.6], "600 K": [4.1, 4.1, 4.2, 4.6], "900 K": [5.4, 5.4, 5.4, 6.0]}, "seebeck_mass_in_electron_masses": {"300 K": [5.0, 5.0, 5.0, 4.6], "600 K": [4.0, 4.0, 3.9, 3.5], "900 K": [3.1, 3.1, 3.1, 2.7]}, "highest_power_factor_over_relaxation_time_1e10_W_per_m_K2_s": {"300 K": 13, "600 K": 17, "900 K": 16}, "doping_at_that_power_factor_per_cm3": {"300 K": 5e+20, "600 K": 8e+20, "900 K": 9e+20}, "seebeck_coefficient_at_that_power_factor_microvolt_per_K": {"300 K": -170, "600 K": -189, "900 K": -196}, "gap_of_these_bands_eV": 6.31}, "ground_state": {"method": "r²SCAN", "program": "our DFT code", "energy_above_hull_meV_per_atom": 0, "magnetic_order_without_4f_moments": "none"}, "notes_on_the_results": {"notes": ["The bands have a gap of 6.31 eV, against a gap of 6.33 eV without spin–orbit coupling. The 4f electrons of Ho are held in the core. That leaves out their moments, which would scatter the carriers, and their levels, which may lie in the gap and trap them.", "Within 0.3 eV of their bottom, the conduction bands have minima at a point near k = (0, 0.01, 0.57) (2 valleys). Here k is in the reciprocal axes of the conventional cell. Valleys with a barrier of under 15 meV between them count as one."]}, "run_times": {"this_property": ["VASP, r²SCAN single point, 2 runs (20 atoms): 53 s (3×3×3 k-mesh, light settings) and 3.0 min (5×5×5 k-mesh) on 4 vCPUs.", "VASP, r²SCAN single point with band energies (20 atoms, 4×4×4 k-mesh, bands at 122 k-points): 10 min on 4 vCPUs (AMD EPYC).", "VASP, r²SCAN+SOC single point with band energies, 2 runs (20 atoms, 4×4×4 k-mesh): 13 min (bands at 34 k-points) and 17 min (bands at 91 k-points) on 16 vCPUs (Intel Xeon).", "BoltzTraP2, band interpolation and Boltzmann transport (20 atoms, 26 bands, 85 irreducible k-points): 8 s on 4 vCPUs (AMD EPYC).", "BoltzTraP2, band interpolation and search for valleys (20 atoms, 26 bands, 85 irreducible k-points): 2 s on 4 vCPUs (AMD EPYC).", "Together these used 8.9 vCPU-hours."]}}